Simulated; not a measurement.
{"formula": "Hf2Pd2AlSb", "space_group": "I-42d", "property": "point defect", "of": {"defect": "Se on Sb's site"}, "method": {"name": "r²SCAN supercell at one k-point, searched from several starting structures in PBEsol, corrected for its size, and set against HSE06's band edges", "program": "VASP 6.6.1, with our DFT code for the band edges and the permittivity, and pydefect 0.10.1 for the correction"}, "notes": ["Charges from +1 to −1 were calculated, in a supercell of 60 atoms whose images lie 11.7 Å apart. There, at one mean-value k-point, away from Γ, VASP relaxed ten defect structures with PBEsol, and then, with r²SCAN, the best at each charge that the defect held. A relaxation stops, often at its first step in the second functional, once it is predicted to gain under 4 meV more in the first or 8 meV in the second, and that gain is counted. One that runs out of steps may have up to 50 meV left. The size correction (after Kumagai and Oba) uses a static permittivity of 22 to 23 by axis.", "Only the nearest neighbours are listed, so longer bonds may be left out.", "The remaining notes are on the crystal's structure and ground state.", "In an intermetallic compound, boride, carbide or silicide of a transition metal, the gap in r²SCAN can be too wide as well as too narrow."], "caution": "Some of these results are doubtful; see the notes after them.", "structure": {"cell": {"a": 6.245, "c": 12.492}, "sites": [["Hf", "8c", 0, 0, 0.2449], ["Pd", "8d", 0.2425, 0.25, 0.125], ["Al", "4a", 0, 0, 0], ["Sb", "4b", 0, 0, 0.5]], "relaxed_in": "r²SCAN", "starting_structure": "a calculated one from the Open Quantum Materials Database"}, "values": {"host_band_gap_eV": 0.69, "stable_charges": [1, 0], "transition_levels": [{"charges": "+1/0", "above_valence_band_eV": 0.67, "below_conduction_band_eV": 0.01, "kind": "shallow donor"}], "formation_energy_with_fermi_level_at_valence_band_top_eV": {"+1": 1.43, "0": 2.1}, "formation_energy_with_fermi_level_in_mid_gap_eV": 1.77, "growth_for_these_energies": {"favours_the_defect": "most", "chemical_potentials_from_elements_at_0_K_eV": {"Se": -2.2, "Sb": -0.8}, "in_equilibrium_with": ["solid Pd₂HfAl from the Materials Project", "solid HfSe (structure by analogy)"]}}, "ground_state": {"method": "r²SCAN", "program": "our DFT code", "energy_above_hull_meV_per_atom": 0, "magnetic_order": "none"}, "notes_on_the_results": {"notes": ["Aligned by the mean electrostatic potential, HSE06's valence-band top lies 0.12 eV below r²SCAN's, and its conduction-band bottom 0.02 eV below r²SCAN's, whose gap is 0.59 eV with the supercell's settings. These values leave out spin–orbit coupling, which narrows the ground state's gap by 0.02 eV. Unless it is said below, a deep level stays put while those edges move, so its depth changes by that edge's shift.", "The level (+1/0) is shallow: no deeper state of its electron was found by a search that began in PBEsol, and a hydrogen-like model with a calculated band mass of 0.56 free-electron masses binds it by roughly 0.015 eV.", "At a charge of +1, it has 4 Pd at 2.71 Å and 6 Hf at 3.10 to 3.19 Å, where Sb had 4 Pd at 2.73 Å and 6 Hf at 3.12 to 3.19 Å.", "This method can miss carriers that trap themselves on low-spin Co in its oxides, so it may miss one on Pd here, and a shallow level may in truth be deep. At a charge of −1 the extra electrons spread widely from each of the search's usual starting structures that settled in PBEsol, whose conduction band lies too low. So four distorted starting structures were relaxed again at a k-point where that band lies 0.30 eV higher. None gave a settled structure with those electrons localised in the gap. A DX centre isn't ruled out."], "on_the_method": {"known_error": "Twenty donors' levels were 0.15 eV from measured ones on average, but the seven deeper than 0.1 eV were 0.4 off and the worst 1.4; formation energies were 0.5 eV off for Schottky and Frenkel pairs, nearly all in halides, and a like calculation of neutral oxygen vacancies was 0.8 eV off."}}, "run_times": {"this_property": ["Our DFT code, r²SCAN single point (12 atoms, 36 k-points): 18 s on 4 vCPUs (Intel Xeon).", "Our DFT code, HSE06 single point with band energies (12 atoms, 75 k-points, bands at 5 k-points): 4.8 min on 16 vCPUs (Intel Xeon).", "Our DFT code, r²SCAN single point with band energies (12 atoms, 75 k-points, bands at 4 k-points): 27 s on 4 vCPUs (Intel Xeon).", "Our DFT code, r²SCAN DFPT Γ-point phonons, permittivity and Born charges with their ground state (12 atoms, 147 k-points, further k-points of its own for the field's response): 4.9 min on 16 vCPUs (Intel Xeon).", "pydefect, finite-size charge corrections, 9 runs: 2 s each on 4 vCPUs (Intel Xeon), summing to 18 s.", "Its runs, timed or not, include those on the perfect crystal, and any on an element, but not those behind its hull of competing phases."]}}